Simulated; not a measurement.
{"formula": "Cu5AuZn7", "space_group": "Imm2", "property": "electric field gradients and quadrupole couplings", "method": {"name": "r²SCAN", "program": "dft", "known_error": "These runs use's own PAW data, which differ from the ground state's."}, "notes": ["The gradients are for atoms at rest. Vzz is the tensor's principal value of largest size. A coupling is the size of eQVzz/h, for the isotope's tabulated quadrupole moment Q (Stone, IAEA, INDC(NDS)-0833, 2021). A site's number counts its element's sites in the structure's order.", "Spin–orbit coupling is left out, which can move the gradients at and beside Au. In our tests it moved some heavy elements' by next to nothing, and Bi's in Bi₂Se₃ by over half."], "caution": "Some of these results are doubtful; see the notes after them.", "values": {"sites": {"Cu1": {"Vzz_1e21_V_per_m2": -5.48, "asymmetry": 0.34, "isotope": "63Cu", "quadrupole_coupling_size_MHz": 29.2, "highest_NQR_line_MHz": 14.9}, "Cu2": {"Vzz_1e21_V_per_m2": -4.35, "asymmetry": 0.29, "isotope": "63Cu", "quadrupole_coupling_size_MHz": 23.2, "highest_NQR_line_MHz": 11.7}, "Au": {"Vzz_1e21_V_per_m2": 4.22, "asymmetry": 0.04, "Vzz_axis": "along c (towards a neighbouring Zn)", "isotope": "197Au", "quadrupole_coupling_size_MHz": 55.8, "highest_NQR_line_MHz": 27.9}, "Zn1": {"Vzz_1e21_V_per_m2": -7.42, "asymmetry": 0.1, "isotope": "67Zn", "quadrupole_coupling_size_MHz": 21.9, "highest_NQR_line_MHz": 6.55}, "Zn2": {"Vzz_1e21_V_per_m2": 5.23, "asymmetry": 0.23, "isotope": "67Zn", "quadrupole_coupling_size_MHz": 15.4, "highest_NQR_line_MHz": 4.58}, "Zn3": {"Vzz_1e21_V_per_m2": -3.9, "asymmetry": 0.78, "isotope": "67Zn", "quadrupole_coupling_size_MHz": 11.5, "highest_NQR_line_MHz": 3.15}, "Zn4": {"Vzz_1e21_V_per_m2": -5.84, "asymmetry": 0.12, "isotope": "67Zn", "quadrupole_coupling_size_MHz": 17.2, "highest_NQR_line_MHz": 5.15}, "Zn5": {"Vzz_1e21_V_per_m2": -6.68, "asymmetry": 0.34, "isotope": "67Zn", "quadrupole_coupling_size_MHz": 19.7, "highest_NQR_line_MHz": 5.78}}}, "structure": {"cell": {"a": 4.945, "b": 8.46, "c": 8.428}, "sites": [["Cu", "2a", 0, 0, 0], ["Cu", "8e", 0.2475, 0.2539, 0.008], ["Au", "2b", 0, 0.5, 0.231], ["Zn", "2a", 0, 0, 0.5208], ["Zn", "2b", 0, 0.5, 0.5639], ["Zn", "2b", 0, 0.5, 0.8927], ["Zn", "4d", 0, 0.1658, 0.2552], ["Zn", "4d", 0, 0.1844, 0.761]], "relaxed_in": "r²SCAN", "starting_structure": "a calculated one from the Alexandria database"}, "ground_state": {"method": "r²SCAN", "program": "dft", "energy_above_hull_meV_per_atom": 65, "magnetic_order": "none"}, "notes_on_the_results": {"notes": ["At Au, a coarser mesh of k-points changes the gradient by 6%.", "By Löwdin's projections in the DFT code, Au's d orbitals hold 9.80 electrons, and dxy + dx²−y² − (dxz + dyz)/2 − dz² is −0.01, with z along the axis of Vzz. These counts move charge from anions to cations, so they compare only between sites with like neighbours, and to about 0.03 electron. A positive imbalance makes Vzz more positive, but uneven p orbitals, which aren't counted, often outweigh it.", "The gradient at Au is less sure than the known error says. Those of linear gold(I) were 11 to 38% too small, and those of square-planar gold(III) up to 1.9 mm/s off, most of all where the measured one is near zero.", "At Cu1, Cu2, Zn1, Zn2, Zn3, Zn4 and Zn5, a coarser mesh of k-points may change the gradient by up to a quarter, or by 0.04 × 10²¹ V/m² where it is small."]}, "run_times": {"this_property": ["r²SCAN single point with electric field gradients (13 atoms, 1,215 k-points): 3.3 min on 4 vCPUs (Intel Xeon).", "r²SCAN single point with electric field gradients on a coarser k-mesh as a check (13 atoms, 500 k-points): 93 s on 4 vCPUs (Intel Xeon).", "r²SCAN single point (13 atoms, 500 k-points): 25 s on 16 vCPUs (AMD EPYC).", "Together these used 26 vCPU-minutes."]}}